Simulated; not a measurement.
{"formula": "MnAu4", "space_group": "I4/mmm", "property": "electric field gradients and quadrupole couplings", "method": {"name": "r²SCAN", "program": "dft", "known_error": "In our tests on 74 crystals, none a known magnet or with a U, 83 quadrupole couplings lay typically 10% from the measured ones, but small ones can be far off, and in four salts with nearly degenerate d orbitals Fe's Mössbauer splittings were mostly 1.6 to 3 times too large."}, "notes": ["Spin–orbit coupling is left out, which can move the gradients at and beside Au. In our tests it moved some heavy elements' by next to nothing, and Bi's in Bi₂Se₃ by over half.", "The gradients are those of the magnetic state, whose order, uneven filling of the orbitals or slight distortion can give a site a gradient or an asymmetry that the structure's symmetry forbids. An NQR line leaves out the hyperfine field of that order, which would split it.", "The remaining notes are on the crystal's structure and ground state.", "r²SCAN can give a metal moments that are too large, or that the real one lacks, and can choose the wrong order."], "caution": "Some of these results are doubtful; see the notes after them.", "values": {"sites": null}, "structure": {"cell": {"a": 2.997, "c": 19.069}, "sites": [["Mn", "2a", 0, 0, 0], ["Au", "4e", 0, 0, 0.1985], ["Au", "4e", 0, 0, 0.4075]], "relaxed_in": "r²SCAN", "starting_structure": "a calculated one from the Alexandria database"}, "ground_state": {"method": "r²SCAN", "program": "dft", "energy_above_hull_meV_per_atom": 54, "magnetic_order": "antiferromagnetic", "kind_of_order_is_decided_in_this_method": false}, "notes_on_the_results": {"notes": ["The gradients are for atoms at rest. Vzz is the tensor's principal value of largest size, in 10²¹ V/m², and η its asymmetry. C_Q is the size of eQVzz/h, for ¹⁹⁷Au, which has spin 3/2 and Q = +547 mb (Stone, IAEA, INDC(NDS)-0833, 2021). A site's number counts its element's sites in the structure's order. None is given as a value, since a gradient at Au didn't settle.", "The gradient at Au1 didn't settle, since its Vzz of about +0.50 changes by 0.21 on a coarser mesh of k-points.", "At Au2, Vzz = −3.13 along c and η = 0, so ¹⁹⁷Au has C_Q = 41.4 MHz and its NQR line at 20.7 MHz. A coarser mesh of k-points changes it by 5%.", "By Löwdin's projections, Au2's d orbitals hold 9.73 electrons, and dxy + dx²−y² − (dxz + dyz)/2 − dz² is +0.01, with z along the axis of Vzz. These counts move charge from anions to cations, so they compare only between sites with like neighbours, and to about 0.03 electron. A positive imbalance makes Vzz more positive, but uneven p orbitals, which aren't counted, often outweigh it.", "Vzz at other sites: Mn −0.09.", "At another element's site that isn't called unsure, a coarser mesh of k-points may change the gradient by up to a quarter, or by 0.04 × 10²¹ V/m² where it is small.", "The remaining notes are on the crystal's structure and ground state.", "Started from a learned potential's guess instead, DFT relaxes the crystal into another form, with space group I4/mmm and 17.20 Å³ per atom, which is 38 meV per atom lower.", "The crystal lies 54 meV per atom above another structure of this formula, one from the Materials Project in space group I4/m."]}, "run_times": {"this_property": ["r²SCAN single point with electric field gradients, 2 runs (10 atoms, spin-polarised, 800 eV cutoff): 1.7 min (1,156 k-points) and 1.9 min (2,166 k-points) on 16 vCPUs (Intel Xeon).", "r²SCAN single point (10 atoms, 576 k-points, spin-polarised): 16 s on 16 vCPUs (Intel Xeon).", "Together these used 61 vCPU-minutes."]}}